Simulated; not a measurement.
{"formula": "Fe14O15", "space_group": "P-1", "property": "band gap and magnetic moments under pressure", "method": {"name": "r²SCAN+U (U = 2.5 eV on Fe), from cells of slightly less and more volume with the shape and atoms relaxed, at 0 K", "program": "dft", "known_error": "In our tests of r²SCAN on nine mostly stiff crystals without moments, the gap's dE/d ln V was on average 1.0 eV from the measured one and its dE/dP 7 meV per GPa, though a soft crystal's error per GPa can be many times that, and those tests say nothing of a magnet's slopes."}, "notes": ["The remaining notes are on the crystal's structure and ground state.", "In our tests on oxides, the gap in r²SCAN with a U missed measured ones by 0.5 eV on average, and was about as often too wide as too narrow.", "r²SCAN+U can choose the wrong magnetic order, or give one to a crystal that really has none.", "With a U, an order of the d orbitals can distort a crystal far more than it really does."], "caution": "The crystal's structure or ground state is in some doubt; see the notes after the results.", "structure": {"cell": {"a": 6.807, "b": 6.823, "c": 8.019, "alpha": 114.44, "beta": 114.88, "gamma": 90.29}, "sites": [["Fe", "2i", 0.0416, 0.431, 0.6764], ["Fe", "2i", 0.1194, 0.304, 0.0007], ["Fe", "2i", 0.1605, 0.1682, 0.3208], ["Fe", "2i", 0.2441, 0.0412, 0.6729], ["Fe", "2i", 0.3023, 0.8813, 0.9974], ["Fe", "2i", 0.3706, 0.7602, 0.3264], ["Fe", "2i", 0.4302, 0.6312, 0.6736], ["O", "1a", 0, 0, 0], ["O", "2i", 0.0914, 0.8851, 0.3464], ["O", "2i", 0.112, 0.7311, 0.6503], ["O", "2i", 0.1723, 0.6104, 0.9893], ["O", "2i", 0.263, 0.4572, 0.333], ["O", "2i", 0.3322, 0.3256, 0.6382], ["O", "2i", 0.3756, 0.1692, 0.9831], ["O", "2i", 0.4564, 0.0817, 0.3306]], "relaxed_in": "r²SCAN+U (U = 2.5 eV on Fe)", "starting_structure": "a calculated one from the Materials Project"}, "values": {"gap_slope_with_pressure_meV_per_GPa": -6.0, "gap_slope_with_log_volume_eV": 1.02, "least_direct_gap_slope_with_log_volume_eV": null, "log_moment_slope_with_log_volume": 0.11, "hydrostatic_bulk_modulus_GPa": 170}, "ground_state": {"method": "r²SCAN+U", "program": "dft", "energy_above_hull_meV_per_atom": 29, "band_gap_eV": 1.4, "magnetic_order": "antiferromagnetic"}, "notes_on_the_results": {"notes": ["With 2% less and more volume (steps of 0.02 in ln V), and the shape and atoms relaxed, in the same magnetic order, the pressure changes by +3.55 and −3.23 GPa, which is a bulk modulus of 170 GPa. Each 1% of volume changes a by 0.35%, b by 0.31% and c by 0.34%, and the angles too.", "The r²SCAN+U gap changes by −20 meV when squeezed and by +21 meV when stretched, so dE/d ln V is 1.02 eV and dE/dP is −6.0 meV per GPa.", "The least direct gap is given no slope, since the cell folds the bands of a smaller one.", "The integral of the spin density's size, which is 1.87 μB per atom, changes by −0.22% when squeezed and by +0.22% when stretched, so d ln m/d ln V is 0.11.", "The remaining notes are on the crystal's structure and ground state.", "The crystal's relaxation began in space group I4/m with 29 atoms in the primitive cell, and didn't keep that symmetry.", "The lowest calculated mixture of competing phases rests on the fitted energy of Fe, with which that metal's compounds are usually off by 0.1 eV for each of its atoms, and seldom by over 0.3. Alloys and other metal-rich compounds of Fe are left out in r²SCAN+U, and one of them might lower the mixture."]}, "run_times": {"this_property": ["r²SCAN+U relaxation in a fixed cell, 9 runs (58 atoms, 80 k-points, spin-polarised): from 5.0 min (4 steps) to 14 min (5 steps) on 16 vCPUs (AMD EPYC), summing to 74 min.", "r²SCAN+U single point with band energies, 3 runs (58 atoms, 80 k-points, spin-polarised): from 2.8 min to 4.2 min (both of those: bands at 67 k-points) on 16 vCPUs (AMD EPYC), summing to 11 min.", "Together these used 23 vCPU-hours."]}}